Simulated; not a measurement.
{"formula": "Ca2Au2Ga3", "space_group": "C2/m", "property": "Mössbauer parameters", "of": {"nucleus": "197Au"}, "method": {"name": "r²SCAN", "program": "dft", "known_error": "Those of linear gold(I) were 11 to 38% too small, and those of square-planar gold(III) up to 1.9 mm/s off, most of all where the measured one is near zero."}, "notes": ["Spin–orbit coupling is left out, which can move the gradients at and beside Au. In our tests it moved some heavy elements' by next to nothing, and Bi's in Bi₂Se₃ by over half.", "The line was fitted to shifts from −1.47 to +2.45 mm/s, so one outside that range may be further off."], "structure": {"cell": {"a": 10.537, "b": 4.407, "c": 6.823, "beta": 114.81}, "sites": [["Ca", "4i", 0.3474, 0, 0.2244], ["Au", "4i", 0.3587, 0, 0.7622], ["Ga", "2a", 0, 0, 0], ["Ga", "4i", 0.1029, 0, 0.4328]], "relaxed_in": "r²SCAN", "starting_structure": "a calculated one from the Alexandria database"}, "values": {"sites": {"Au": {"isomer_shift_mm_per_s": null, "quadrupole_splitting_mm_per_s": -1.02, "Vzz_1e21_V_per_m2": -9.2, "asymmetry": 0.54, "Vzz_axis": "along b"}}}, "ground_state": {"method": "r²SCAN", "program": "dft", "energy_above_hull_meV_per_atom": 97, "magnetic_order": "none"}, "notes_on_the_results": {"notes": ["The parameters are for atoms at rest. Velocities are for the γ ray of 77.3 keV. The splitting has the sign of eQVzz, for the ground level's tabulated quadrupole moment Q of +547 mb (Stone, IAEA, INDC(NDS)-0833, 2021).", "At Au the isomer shift comes out as +4.38 mm/s.", "By Löwdin's projections in the DFT code, Au's d orbitals hold 9.58 electrons, and dxy + dx²−y² − (dxz + dyz)/2 − dz² is +0.03, with z along the axis of Vzz. These counts move charge from anions to cations, so they compare only between sites with like neighbours, and to about 0.03 electron. A positive imbalance makes Vzz more positive, but uneven p orbitals, which aren't counted, often outweigh it.", "The isomer shift is against a source in Pt, from the density at the nucleus by a straight line that is fitted to the measured shifts of 12 sites. It misses those by nearly a fifth of their range, so the shift isn't given as a value."]}, "run_times": {"this_property": ["r²SCAN single point with electric field gradients (7 atoms, 2,800 k-points): 22 s on 16 vCPUs (Intel Xeon).", "r²SCAN single point with electric field gradients on a coarser k-mesh as a check (7 atoms, 1,470 k-points): 1.7 min on 4 vCPUs (Intel Xeon).", "r²SCAN single point (7 atoms, 672 k-points): 14 s on 16 vCPUs (Intel Xeon).", "Together these used 16 vCPU-minutes."]}}